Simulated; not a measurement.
{"formula": "Ba2InSbSe5", "space_group": "Cmc2_1", "property": "surface energy and band edges", "of": {"face": "(0 2 1)", "terminations": ["Se, with Se at 0.88 Å and Ba at 1.09 Å beneath it as cut", "Se, with Se at 0.18 Å and Ba at 1.13 Å beneath it as cut"]}, "method": {"name": "r²SCAN+rVV10 on a slab", "program": "dft"}, "notes": ["The cut breaks 12.9 Ba–Se (3.25 to 3.52 Å) bonds per nm², for the two new faces together.", "The slab's two sides differ, so its energy and stress are their means, and any pair of numbers is in the order of the terminations.", "The slab is bare and stoichiometric. A learned potential (PET-OMat) chose its cut.", "The values leave out spin–orbit coupling.", "The remaining notes are on the crystal's structure and ground state.", "Without spin–orbit coupling, a narrow gap in r²SCAN+rVV10 of a compound of Sb, Te, Hg or Tl can be too wide as well as too narrow."], "caution": "Some of these results are doubtful; see the notes after them.", "values": {"mean_surface_energy_J_per_m2": null, "ionisation_energy_eV": null, "electron_affinity_eV": null}, "structure": {"cell": {"a": 4.304, "b": 19.022, "c": 13.157}, "sites": [["Ba", "4a", 0, 0.1134, 0], ["Ba", "4a", 0, 0.1297, 0.3788], ["In", "4a", 0, 0.4393, 0.2418], ["Sb", "4a", 0, 0.218, 0.6658], ["Se", "4a", 0, 0.0439, 0.6306], ["Se", "4a", 0, 0.2836, 0.0252], ["Se", "4a", 0, 0.3104, 0.3213], ["Se", "4a", 0, 0.3545, 0.687], ["Se", "4a", 0, 0.4963, 0.9121]], "relaxed_in": "r²SCAN+rVV10", "starting_structure": "a measured one from the Crystallography Open Database", "slab": {"atoms": 54, "thickness_A": 23.1, "surface_cell": {"a": 4.3, "b": 16.38, "gamma": 82.4}}}, "ground_state": {"method": "r²SCAN+rVV10", "program": "dft", "energy_above_hull_meV_per_atom": 0, "magnetic_order": "none"}, "notes_on_the_results": {"notes": ["As cut, the slab has an electric field inside, from a polar cut or from charge that passes between its sides, and it wasn't relaxed. Another termination of this face needn't have one. Such a field tilts a slab's levels, and makes its energy depend on its thickness. So its figures are unreliable, and none is given as a value."], "on_the_method": {"known_error": "None applies, since it gives no value."}}, "run_times": {"this_property": ["The learned potential PET-OMat, first guess at the structure, which DFT may not use (18 atoms): 8 s on 4 vCPUs (AMD EPYC).", "The learned potential PET-OMat, screening and relaxations of candidate slabs, 4 runs (at most 128 atoms): from 68 s (1 face) to 8.6 min (14 faces) on 16 vCPUs (AMD EPYC), summing to 14 min.", "r²SCAN+rVV10 relaxation in a fixed cell, 11 runs (cell with vacuum): from 36 s (36 atoms, 4 k-points, 6 steps) to 8.2 min (144 atoms, 4 k-points, 8 steps) on 16 vCPUs (AMD EPYC), summing to 28 min.", "r²SCAN+rVV10 single point, 23 runs: from 18 s (18 atoms, 84 k-points) to 4.8 min (144 atoms, 6 k-points, cell with vacuum) on 16 vCPUs (AMD EPYC), summing to 41 min.", "r²SCAN+rVV10 single point, 5 runs: from 34 s (18 atoms, 30 k-points) to 43 s (18 atoms, 48 k-points) on 4 vCPUs (AMD EPYC), summing to 3.1 min.", "r²SCAN+rVV10 single point with band energies, 4 runs (cell with vacuum): from 2.9 min (54 atoms, 10 k-points, bands at 21 k-points) to 12 min (144 atoms, 6 k-points, bands at 9 k-points) on 16 vCPUs (AMD EPYC), summing to 27 min.", "r²SCAN+rVV10 single point with band energies, 2 runs (18 atoms, bands at 1 k-point): 23 s (20 k-points) and 34 s (40 k-points) on 4 vCPUs (AMD EPYC).", "HSE06 single point with band energies (18 atoms, 40 k-points, bands at 2 k-points): 65 s on 32 vCPUs (AMD EPYC).", "HSE06 single point, 2 runs (cell with vacuum): 57 s (36 atoms, 3 k-points) and 2.6 min (90 atoms, 1 k-point) on 16 vCPUs (AMD EPYC).", "Together these used 31 vCPU-hours.", "These runs were for 8 cuts of its faces together."]}}